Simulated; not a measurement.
{"formula": "Zr6IrAu", "space_group": "I4/mmm", "property": "Bader charges", "method": {"name": "r²SCAN, with Bader's analysis of an all-electron density by linearised augmented plane waves (LAPW), on the structure that was relaxed by PAW", "program": "The DFT code, after a first analysis in the DFT code", "known_error": "LAPW is used since a first analysis by PAW showed a very flat density between the atoms. There a small change of the density can create, remove or multiply the electrons outside the atoms, and the DFT code warns that even a small error or strain can change an atom's charge by over 1 e. We give no figure for LAPW's own error, and these values are for one functional, one volume and one k-mesh, and for its default basis. A larger basis can still change or remove a faint maximum."}, "notes": ["Sites are numbered by element in the order of the structure's list, and are given only where an element's atoms differ by 0.05 e or more.", "A Bader charge is not an oxidation state: in a salt it's usually smaller, and in an alloy it also counts how the atoms share the space.", "Our own script averages the atoms' charges, and gives any maximum of the density on a bond between two like atoms of a non-metal or metalloid to those atoms.", "Electrons between the atoms, as in an electride, count as an atom's unless the density has a maximum there.", "The values leave out spin–orbit coupling."], "structure": {"cell": {"a": 4.736, "c": 14.866}, "sites": [["Zr", "4e", 0, 0, 0.2483], ["Zr", "8g", 0, 0.5, 0.1119], ["Ir", "2a", 0, 0, 0], ["Au", "2b", 0, 0, 0.5]], "relaxed_in": "r²SCAN", "starting_structure": "a calculated one from the Alexandria database"}, "values": {"mean_charges_e": {"Zr": 0.6, "Ir": -2.04, "Au": -1.58}, "charges_of_unlike_sites_e": {"Zr1": 0.24, "Zr2": 0.79}, "mean_basin_volumes_Å3": {"Zr": 19.3, "Ir": 26.4, "Au": 24.3}}, "ground_state": {"method": "r²SCAN", "program": "dft", "energy_above_hull_meV_per_atom": 85, "magnetic_order": "none"}, "notes_on_the_results": {"notes": ["LAPW finds no maxima of the density that belong to no atom, but a small change of the density could create some.", "A run by PAW on the same build, with a cutoff of 700 eV, has no electrons outside the atoms, and the same charges within 0.01 e."]}, "run_times": {"this_property": ["r²SCAN single point with Bader charges (8 atoms, 512 k-points): 41 s on 4 vCPUs (AMD EPYC).", "r²SCAN all-electron LAPW single point with Bader charges (8 atoms, 512 k-points): 94 s on 4 vCPUs (Intel Xeon).", "r²SCAN single point with Bader charges (8 atoms, 512 k-points, 700 eV cutoff): 24 s on 4 vCPUs (Intel Xeon).", "Together these used 11 vCPU-minutes."]}}